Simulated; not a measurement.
{"formula": "C8H12Br2O4", "space_group": "P2_1/c", "property": "point defect", "of": {"defect": "S on O's site", "site": ["O", "4e", 0.1243, 0.0745, 0.1089]}, "method": {"name": "r²SCAN+rVV10 supercell at one k-point, searched from several starting structures in PBEsol, corrected for its size, and set against HSE06's band edges", "program": "VASP 6.6.1, with our DFT code for the band edges and the permittivity, and pydefect 0.10.1 for the correction"}, "notes": ["Charges from +2 to −2 were calculated, in a supercell of 104 atoms whose images lie 8.7 Å apart. There, at one mean-value k-point, away from Γ, VASP relaxed 17 defect structures with PBEsol, and then, with r²SCAN+rVV10, the best at each charge that the defect held. A relaxation stops, often at its first step in the second functional, once it is predicted to gain under 4 meV more in the first or 8 meV in the second, and that gain is counted. One that runs out of steps may have up to 50 meV left. The size correction (after Kumagai and Oba) uses a static permittivity of 2.8 to 3.4 by axis. Of two sites it is on the one that is lowest at a charge of 0, by 0.61 eV in PBEsol. Its other charges were started only there, and on another site its levels may differ.", "An electron that might trap itself beside it wasn't sought. Only the nearest neighbours are listed, so longer bonds may be left out.", "The remaining notes are on the crystal's structure and ground state.", "In a crystal of molecules, the gap in r²SCAN+rVV10 was typically 35 to 45% narrower than by G₀W₀ in our tests."], "caution": "Some of these results are doubtful; see the notes after them.", "structure": {"cell": {"a": 4.365, "b": 11.834, "c": 10.459, "beta": 90.84}, "sites": [["C", "4e", 0.0575, 0.0017, 0.3161], ["C", "4e", 0.0706, 0.0411, 0.4532], ["C", "4e", 0.2302, 0.0796, 0.2286], ["C", "4e", 0.2939, 0.1398, 0.0171], ["H", "4e", 0.0561, 0.6211, 0.0456], ["H", "4e", 0.1754, 0.0119, 0.7186], ["H", "4e", 0.1817, 0.124, 0.9256], ["H", "4e", 0.3072, 0.0609, 0.4805], ["H", "4e", 0.2836, 0.2291, 0.0417], ["H", "4e", 0.5322, 0.1122, 0.0167], ["O", "4e", 0.1243, 0.0745, 0.1089], ["O", "4e", 0.4451, 0.1373, 0.2637], ["Br", "4e", 0.2585, 0.6476, 0.7928]], "relaxed_in": "r²SCAN+rVV10", "starting_structure": "a measured one from the Crystallography Open Database"}, "values": {"stable_charges": null, "transition_levels": null, "formation_energy_with_fermi_level_at_valence_band_top_eV": null, "formation_energy_with_fermi_level_in_mid_gap_eV": null}, "ground_state": {"method": "r²SCAN+rVV10", "program": "our DFT code", "energy_above_hull_meV_per_atom": 206, "magnetic_order": "none"}, "notes_on_the_results": {"notes": ["The band edges are HSE06's, by our DFT code, 5.7 eV apart. Aligned by the mean electrostatic potential, HSE06's valence-band top lies 0.69 eV below r²SCAN+rVV10's, and its conduction-band bottom 0.52 eV above r²SCAN+rVV10's, whose gap is 4.48 eV with the supercell's settings. Unless it is said below, a deep level stays put while those edges move, so its depth changes by that edge's shift.", "The defect's levels aren't settled, since at a charge of −2 the whole cell rearranged. Started from the same rearrangement, the perfect supercell gains nothing that matters in PBEsol, so the rearrangement is the defect's own, and reaches too far for this cell.", "The study goes on without counting those runs of the defect, so none of the numbers below is settled. That leaves no calculated state at a charge of −2, though one there may be stable. It may lie far lower, so any formation energy below may be far too high, and any charge beyond those that were calculated is a guess. As the Fermi level rises through the gap, the defect's charge goes from +1 to 0, then −1. (+1/0) lies 0.49 eV above the valence-band top and 5.20 eV below the conduction-band bottom. (0/−1) lies 4.80 eV above the valence-band top and 0.89 eV below the conduction-band bottom.", "At a charge of 0, it has 2 C at 1.73 to 1.79 Å, where O had 2 C at 1.33 to 1.45 Å, and lies 0.3 Å off the site, and one H atom has moved 0.7 Å away from the defect's site. At a charge of −1, with one unpaired electron and 67% of the atoms' spin on one C and one Br, it has 2 C at 1.79 Å, where O had 2 C at 1.33 to 1.45 Å, and lies 0.4 Å off the site, and 2 H atoms have moved 0.6 to 0.7 Å away from the defect's site. At a charge of +1, with one unpaired electron and 48% of the atoms' spin on one S, it has 2 C at 1.78 to 1.85 Å, where O had 2 C at 1.33 to 1.45 Å, and lies 0.6 Å off the site, and 4 H atoms have moved 0.6 to 0.7 Å off their sites.", "Formation energy, not settled: −0.51 eV with the Fermi level in mid-gap (−1.00 eV at the valence-band top and −1.40 eV at the conduction-band bottom), with chemical potentials, counted from the elements at 0 K, of 0.00 eV for S and −2.67 eV for O, in equilibrium with elemental C, elemental S, solid CH₄ from the Materials Project, solid (H₃O)Br from the Materials Project and solid (H₃O)Br·2H₂O from the Materials Project. By these energies the crystal can't form from Br₂, H₂ and O₂ at 1000 K and 1 bar (−1.08 eV for Br, −0.71 eV for H and −1.10 eV for O), so, of the growths that its competing phases allow, the one that needs the least of those gases is taken, whether or not it is the best. Where the energy is below zero, the defect would form until it had moved the Fermi level. These energies put the crystal 206 meV per atom above its competing phases of other formulas, so it is taken as level with them, which narrows the chemical potentials' range or fixes them.", "At a charge of −1 the defect can capture a hole from the valence-band top, which frees 4.80 eV. Its luminescence isn't settled, since its levels aren't, so these numbers are only for information. The atoms then move, by 5.4 amu^½ Å in mass-weighted distance, and give 1.56 eV to phonons, so the emission peaks at 3.24 eV. Of that relaxation, 0.11 eV is the correction for the cell's size, mostly for the ions' polarisation beyond it. The motion and its forces are only those within the cell. By the forces that set off that motion, the phonons' mean energy is 49 meV, and so the Huang–Rhys factor is 32. That makes the band 0.65 eV wide at half its height in the cold, and 0.76 eV at 300 K. The two states' parabolas cross 1.7 eV up, which is the classical barrier to capture without light. Any error in HSE06's gap passes into these energies.", "At a charge of −2 at least one starting structure didn't settle, or rearranged the whole cell, and is left out.", "These further numbers aren't settled. A state at a charge of −2 isn't counted, since the whole cell rearranged. If it is counted, then by r²SCAN+rVV10's own states, at +2, +1, 0, −1 and −2, (−1/−2) lies 0.50 eV below the conduction-band bottom.", "The remaining notes are on the crystal's structure and ground state.", "Its volume ends 7% smaller than in the measured structure from which it began. The calculation leaves out thermal and zero-point expansion."], "on_the_method": {"known_error": "This sort of defect wasn't checked systematically, but donors' levels deeper than 0.1 eV were 0.4 eV from measured ones on average, and anion vacancies' 0.6 eV; formation energies were 0.5 eV off for Schottky and Frenkel pairs, nearly all in halides, and a like calculation of neutral oxygen vacancies was 0.8 eV off."}}, "run_times": {"this_property": ["Our DFT code, r²SCAN single point, 2 runs (52 atoms): 7 s (20 k-points) and 10 s (84 k-points) on 16 vCPUs (AMD EPYC).", "Our DFT code, r²SCAN single point with band energies, 4 runs (52 atoms): from 6 s (20 k-points, bands at 10 k-points) to 22 s (20 k-points, bands at 58 k-points) on 16 vCPUs (AMD EPYC), summing to 52 s.", "Our DFT code, HSE06 single point with band energies (52 atoms, 12 k-points, bands at 2 k-points): 2.1 min on 16 vCPUs (AMD EPYC).", "Our DFT code, r²SCAN DFPT Γ-point phonons, permittivity and Born charges with their ground state (52 atoms, 20 k-points): 21 min on 16 vCPUs (Intel Xeon).", "pydefect, finite-size charge corrections, 23 runs: 2 to 3 s each on 4 vCPUs, summing to 54 s.", "Its runs, timed or not, include those on the perfect crystal, and any on an element, but not those behind its hull of competing phases."]}}